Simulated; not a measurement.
{"formula": "PdScF6", "space_group": "P-1", "property": "effective masses", "method": {"name": "r²SCAN without spin–orbit coupling or phonons, as the bare bands' conductivity masses, averaged over each edge's carriers at 300 K", "program": "The DFT code and BoltzTraP2 26.3.1"}, "notes": ["A carrier's mass is the harmonic mean over directions.", "The distance to the next band is the least at one k-point, among the states within 0.1 eV of the edge.", "The moments are held in their order, which a real crystal may have lost at 300 K. Another order, even of nearly the same energy, can halve or double a heavy mass.", "Values are capped at 50 mₑ. A heavier mass is only rough, and the interpolation's noise can make it far too light.", "The remaining notes are on the crystal's structure and ground state.", "r²SCAN can choose the wrong magnetic order, or give one to a crystal that really has none."], "caution": "Some of these results are doubtful; see the notes after them.", "structure": {"cell": {"a": 5.105, "b": 5.103, "c": 5.514, "alpha": 62.95, "beta": 89.72, "gamma": 61.48}, "sites": [["Pd", "1a", 0, 0, 0], ["Sc", "1f", 0.5, 0, 0.5], ["F", "2i", 0.1141, 0.1318, 0.2458], ["F", "2i", 0.2401, 0.1431, 0.7519], ["F", "2i", 0.3994, 0.4807, 0.2605]], "relaxed_in": "r²SCAN", "starting_structure": "a calculated one from the Alexandria database"}, "values": {"electron_mass_mₑ": 7.0, "electron_masses_by_direction_mₑ": {"at 9° from c": 4.2, "at 10° from a": 5.4, "normal to the ac plane": "over 50"}, "electron_density_of_states_mass_mₑ": 9.7, "effective_density_of_conduction_states_at_300_K_per_cm3": 7.6e+20, "distance_to_the_next_conduction_band_of_its_spin_eV": 0.54, "hole_mass_mₑ": 17, "hole_masses_by_direction_mₑ": {"at 22° from [1−10]": 8.2, "at 5° from c": 24, "at 15° from [110]": "over 50"}, "hole_density_of_states_mass_mₑ": 12, "effective_density_of_valence_states_at_300_K_per_cm3": 1.1e+21, "distance_to_the_next_valence_band_of_its_spin_eV": 0.92}, "ground_state": {"method": "r²SCAN", "program": "dft", "energy_above_hull_meV_per_atom": 61, "magnetic_order": "antiferromagnetic"}, "notes_on_the_results": {"notes": ["Electrons: 4.16 mₑ at 9° from c, 5.42 at 10° from a and 440 normal to the ac plane, with a harmonic mean of 7.02. Their density-of-states mass, with all bands and valleys, is 9.73 mₑ. At the edge's own wavevector, the next band of its spin lies 0.71 eV higher. Among the states within 0.1 eV of the edge, that vertical distance falls to about 0.54 eV.", "Holes: 8.16 mₑ at 22° from [1−10], 23.8 at 5° from c and 110 at 15° from [110], with a harmonic mean of 17.3. Their density-of-states mass, with all bands and valleys, is 12.1 mₑ. At the edge's own wavevector, the next band of its spin lies 1.01 eV lower. Among the states within 0.1 eV of the edge, that vertical distance falls to about 0.92 eV.", "The gap of these bands, 1.01 eV, is well under HSE06's, 2.79, so their edges may be other states than the real ones, or have other shapes.", "The magnetic cell is twice as large as the crystal's primitive cell. That folds the bands, so the next band can be the same one, brought from another wavevector.", "The remaining notes are on the crystal's structure and ground state.", "Without a U, the gap in r²SCAN of a compound with moments on an open d shell can be several times too narrow."], "on_the_method": {"known_error": "We have no test on magnets or on bands as narrow as its electrons' and holes', whose masses depend strongly on the functional, and whose real carriers often hop as small polarons."}}, "run_times": {"this_property": ["r²SCAN single point with band energies, 4 runs (16 atoms, 196 k-points, spin-polarised): from 27 s (bands at 132 k-points) to 54 s (bands at 320 k-points) on 16 vCPUs (AMD EPYC), summing to 2.5 min.", "BoltzTraP2, band interpolation and Boltzmann transport (16 atoms, 4 bands, 391 irreducible k-points): 4 s on 4 vCPUs (AMD EPYC).", "Together these used 40 vCPU-minutes."]}}